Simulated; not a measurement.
{"material": "AlN with In on 8.33% of the cation sites, as a (0001) film at +1% biaxial strain", "series": ["AlN with 4 X on cation sites, in a cell of 48 formula units, as a film at +1% strain: the element X changes", "AlN with 4 In on cation sites, in a cell of 48 formula units, as a film: the strain changes", "AlN with n In on cation sites, in a cell of 48 formula units, as a film at +1% strain: the number n changes"], "method": "Plane-wave PAW DFT in our DFT code, with static nuclei, in a neutral periodic cell of 48 formula units, Al44In4N48. Structures were searched with the learned potential PET-MAD, which also proposed the steps, and relaxed on r²SCAN+rVV10's forces at the k-point (¼, ¼, ¼). Values in r²SCAN, PBEsol and LDA are each relaxed again in that functional, on its own lattice, and HSE06's are single points on the r²SCAN+rVV10 structures. Energies, gaps and charges are taken on four k-points that include Γ, after a search for lower electronic states, which also tries spin in the main method, and in the others if the gap is narrow. A gap is between the last filled and the first empty level there, a defect's included. The smooth cutoff is centred at 570 eV, or 510 eV in HSE06. The film is a bulk cell with no surfaces, whose plane is held at this strain from the same composition's stress-free wurtzite phase (positive is tensile). Its height is free. The cations are in one fixed quasi-random arrangement. Coordinations are Hoppe's effective ones, with their weighted bond lengths. The layered structure is the wurtzite's own cell, relaxed with each column's mean buckling held at zero, so it needn't be a minimum. Two cells' levels are lined up by the mean electrostatic potential at their N atoms. There is no vibrational, surface or interface energy.", "known_errors": ["The checks against measurements give mean differences, for r²SCAN+rVV10 unless another method is named. Our marks were set beforehand. A value's is in brackets, and changes between compositions or stresses have to be within 50% of their size, with 80% going the right way.", "The lattice constant a, against AlScN and GaScN films: 0.8% off on 13 values (mark 1%); the changes are 31% off; 9 of 9 go the right way. This met our marks.", "The ratio c/a, against AlScN, AlBN, GaScN and ZnMgO films: 0.9% off on 20 values (mark 1.5%); the changes are 33% off; 12 of 12 go the right way. This met our marks.", "The HSE06 gap, against AlScN, AlBN, AlYN and ZnMgO films: 12% off on 13 values (mark 10%); the changes are 39% off; 7 of 8 go the right way. This missed our marks.", "The dopant's share past which rock salt is lower than wurtzite, against where it first appears in films: 33% off on 4 values (mark 25%). This missed our marks. It's 49% against 35 to 40% in AlScN, 37% against 58% in ZnMgO, and 19% against 30% in AlCrN.", "Other dopants weren't checked, nor the effects of vacancies or strain.", "VASP's r²SCAN+rVV10 differs by 1% on 7 energies (of 339 meV per formula unit on average).", "In undoped crystals, on 33 energies (of 350 meV per formula unit on average), the differences from the RPA are 3% for r²SCAN+rVV10, 5% for r²SCAN, 9% for PBEsol, 6% for LDA and 4% for HSE06.", "A doped cell's stress-free phases are searched twice, the second time harder. So a lower form may remain.", "Another quasi-random arrangement of the dopants changed 36 energies between phases by 5% on average, and 27 meV per formula unit at most."], "energy_over_the_wurtzite_phase_meV_per_formula_unit": {"layered hexagonal (held flat)": {"r²SCAN+rVV10": 397.4, "r²SCAN": 402.6, "PBEsol": 363.0, "LDA": 371.9, "HSE06": 394.1, "methods_agree_on_the_sign": "yes"}}, "lowest_of_these": {"r²SCAN+rVV10": "wurtzite", "r²SCAN": "wurtzite", "PBEsol": "wurtzite", "LDA": "wurtzite", "HSE06": "wurtzite"}, "changes": {"from": "AlN with In on 8.33% of the cation sites, as a (0001) film at 0% biaxial strain", "the layered hexagonal (held flat) phase's energy over the wurtzite phase's, in meV per formula unit": {"r²SCAN+rVV10": -75.7, "r²SCAN": -74.0, "PBEsol": -73.6, "LDA": -77.2, "HSE06": -74.5, "methods_agree_on_the_sign": "yes"}, "the wurtzite phase's gap, in eV": {"r²SCAN+rVV10": -0.16, "r²SCAN": -0.16, "PBEsol": -0.16, "LDA": -0.16, "HSE06": -0.17, "methods_agree_on_the_sign": "yes"}, "the wurtzite phase's last filled and first empty levels, in eV": {"HSE06": [0.1, -0.07]}}, "phases": {"wurtzite": {"search": "PET-MAD relaxed 17 starts, of which 17 kept this phase, and r²SCAN+rVV10 refined 1.", "r²SCAN+rVV10": {"a_A": 3.17, "c_A": 5.007, "c_over_a": 1.58, "mean_u": 0.384, "least_and_most_buckling_of_a_column_A": [0.47, 0.63], "volume_per_cation_site_A3": 21.78, "by_element": {"Al": {"coordination": 4.0, "bond_A": 1.904, "bader_charge_e": 2.5}, "In": {"coordination": 4.0, "bond_A": 2.117, "bader_charge_e": 1.56}, "N": {"coordination": 3.9, "bond_A": 1.912, "bader_charge_e": -2.42}}, "mean_stress_in_the_plane_GPa": 4.4}, "r²SCAN": {"a_A": 3.174, "c_A": 5.015}, "PBEsol": {"a_A": 3.178, "c_A": 5.016}, "LDA": {"a_A": 3.152, "c_A": 4.977}, "gap_eV": {"r²SCAN+rVV10": 3.85, "r²SCAN": 3.86, "PBEsol": 3.2, "LDA": 3.44, "HSE06": 4.62}}, "layered hexagonal (held flat)": {"r²SCAN+rVV10": {"a_A": 3.17, "c_A": 4.463, "c_over_a": 1.408, "mean_u": 0.5, "least_and_most_buckling_of_a_column_A": [0.0, 0.0], "volume_per_cation_site_A3": 19.42, "by_element": {"Al": {"coordination": 3.6, "bond_A": 1.843, "bader_charge_e": 2.52}, "In": {"coordination": 4.1, "bond_A": 2.067, "bader_charge_e": 1.65}, "N": {"coordination": 3.5, "bond_A": 1.852, "bader_charge_e": -2.45}}, "mean_stress_in_the_plane_GPa": -25.6}, "r²SCAN": {"a_A": 3.174, "c_A": 4.48}, "PBEsol": {"a_A": 3.178, "c_A": 4.469}, "LDA": {"a_A": 3.152, "c_A": 4.421}, "gap_eV": {"r²SCAN+rVV10": 3.43, "r²SCAN": 3.43, "PBEsol": 2.81, "LDA": 3.07, "HSE06": 4.18}, "last_filled_and_first_empty_levels'_shifts_from_the_wurtzite_phase_eV": {"HSE06": [1.19, 0.74]}}}, "r²SCAN+rVV10_structure_of_the_wurtzite_phase": {"cell_A": [[9.509, 0.0, 0.0], [0.0, 10.98, 0.0], [0.0, 0.0, 10.013]], "fractional_positions": {"Al": "0.9989 0.0016 0.9999; 0.1652 0.2501 0.9997; 0.0009 0.1666 0.2498; 0.1616 0.4157 0.2464; 0.9957 0.9997 0.4999; 0.1619 0.2511 0.4998; 0.9999 0.1668 0.7493; 0.1613 0.4169 0.7548; 0.9984 0.5006 0.9999; 0.1646 0.7497 0.0006; 0.0024 0.6669 0.2499; 0.1623 0.9161 0.2454; 0.9952 0.4989 0.5003; 0.1616 0.7520 0.4998; 0.0009 0.6660 0.7496; 0.1629 0.9163 0.7552; 0.3326 0.0002 0.0003; 0.5007 0.2472 0.0049; 0.3308 0.1694 0.2465; 0.5031 0.4112 0.2465; 0.5047 0.2464 0.4954; 0.3313 0.1643 0.7542; 0.3310 0.5014 0.0056; 0.4981 0.7515 0.9961; 0.3298 0.6727 0.2473; 0.5007 0.9193 0.2458; 0.5030 0.7526 0.5052; 0.3290 0.6719 0.7543; 0.5016 0.9171 0.7549; 0.6683 0.0003 0.9997; 0.8338 0.2493 0.9996; 0.6690 0.1644 0.2495; 0.8363 0.4121 0.2501; 0.6721 0.9982 0.4996; 0.8336 0.2487 0.4992; 0.6685 0.1619 0.7493; 0.8375 0.4155 0.7507; 0.6696 0.4979 0.0012; 0.8371 0.7521 0.9963; 0.8369 0.9198 0.2493; 0.6748 0.4986 0.5020; 0.8358 0.7510 0.5046; 0.6703 0.6693 0.7503; 0.8351 0.9175 0.7504", "In": "0.3323 0.0000 0.4978; 0.5004 0.4138 0.7517; 0.3314 0.5015 0.4920; 0.6671 0.6682 0.2490", "N": "0.0000 0.0034 0.1893; 0.1646 0.2505 0.1887; 0.9990 0.1646 0.4418; 0.1467 0.4098 0.4338; 0.0003 0.0011 0.6916; 0.1670 0.2507 0.6925; 0.9999 0.1670 0.9398; 0.1652 0.4168 0.9457; 0.9975 0.5013 0.1898; 0.1643 0.7499 0.1894; 0.9983 0.6644 0.4422; 0.1476 0.9109 0.4338; 0.9997 0.4996 0.6915; 0.1642 0.7529 0.6915; 0.0008 0.6657 0.9394; 0.1645 0.9164 0.9455; 0.3311 0.0017 0.1937; 0.5011 0.2448 0.1932; 0.3313 0.1844 0.4343; 0.5194 0.4098 0.4380; 0.3312 0.9973 0.7109; 0.4996 0.2306 0.6845; 0.3330 0.1680 0.9446; 0.4987 0.4157 0.9634; 0.3326 0.5012 0.1991; 0.4850 0.7590 0.1824; 0.3337 0.6877 0.4360; 0.5181 0.9106 0.4347; 0.3157 0.5094 0.7034; 0.4990 0.7508 0.6967; 0.3314 0.6675 0.9439; 0.5013 0.9185 0.9438; 0.6691 0.9996 0.1895; 0.8352 0.2474 0.1908; 0.6703 0.1628 0.4400; 0.8345 0.4140 0.4406; 0.6683 0.9968 0.6914; 0.8328 0.2491 0.6910; 0.6668 0.1667 0.9408; 0.8344 0.4150 0.9405; 0.6706 0.4844 0.1876; 0.8506 0.7593 0.1846; 0.6684 0.6661 0.4612; 0.8342 0.9149 0.4410; 0.6835 0.5065 0.6902; 0.8368 0.7524 0.6949; 0.6676 0.6665 0.9438; 0.8340 0.9184 0.9399"}}, "run_times": ["one phase's search with PET-MAD, and its r²SCAN+rVV10 relaxations in our DFT code (96 atoms): 124 s on 4 vCPUs (AMD EPYC).", "one phase's search with PET-MAD, and its r²SCAN+rVV10 relaxations in our DFT code (96 atoms): 125 s on 8 vCPUs (AMD EPYC).", "one phase's r²SCAN+rVV10 relaxations in our DFT code as a clamped film, with starts and steps from PET-MAD (96 atoms): 159 s on 8 vCPUs (AMD EPYC).", "one route's r²SCAN+rVV10 relaxations and elastic bands in our DFT code, with starts and steps from PET-MAD (96 atoms): 635 s on 8 vCPUs (AMD EPYC).", "r²SCAN+rVV10 single points in our DFT code, with a search for lower electronic states and Bader charges (96 atoms): 510 s on 8 vCPUs (Intel Xeon).", "the phases, bands and saddle relaxed again in r²SCAN, in our DFT code, with steps from PET-MAD (96 atoms): 388 s on 8 vCPUs (Intel Xeon).", "r²SCAN single points in our DFT code, with a search for lower electronic states (96 atoms): 59 s on 8 vCPUs (Intel Xeon).", "the phases, bands and saddle relaxed again in PBEsol, in our DFT code, with steps from PET-MAD (96 atoms): 427 s on 8 vCPUs (Intel Xeon).", "PBEsol single points in our DFT code, with a search for lower electronic states (96 atoms): 53 s on 8 vCPUs (Intel Xeon).", "the phases, bands and saddle relaxed again in LDA, in our DFT code, with steps from PET-MAD (96 atoms): 248 s on 8 vCPUs (Intel Xeon).", "LDA single points in our DFT code, with a search for lower electronic states (96 atoms): 67 s on 8 vCPUs (Intel Xeon).", "HSE06 single points in our DFT code, with a search for lower electronic states (96 atoms): 493 s on 16 vCPUs (AMD EPYC)."]}